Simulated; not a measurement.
{"series": "Hf(cyclo[C(CH2)CHCHCHCH])(CH3O)(MeCp)(CH3)* (MeCp is methylcyclopentadienyl, C6H7), on the clean faces of conductors", "what_changes": "the face", "about": "These values are gathered from the members' own records, and the series may have further members that aren't given here. A pair of members is compared in the methods that have both. The methods disagree on it if two put it in opposite orders, each by more than any stated margin, and it's otherwise too close to tell if one is within that margin. Signs are counted likewise. A percentage is null where the mean size is within the margin. Agreement between methods doesn't show that they're right.", "quantities": [{"quantity": "the energy of Hf(solid) + 14 CH4(g) + H2O(g) → Hf(cyclo[C(CH2)CHCHCHCH])(CH3O)(MeCp)(CH3)* + 19.5 H2(g), in eV", "methods_and_checks": ["Plane-wave PAW DFT. rev-vdW-DF2 made the structures and vibrations, from starts that learned potentials proposed, and r²SCAN+rVV10, optB88-vdW and RPBE are single points on those structures. optB88-vdW is close kin to rev-vdW-DF2, so their agreement shows little, and RPBE has no dispersion, so it binds large fragments too weakly. A star marks what is adsorbed. Each fragment is alone in its cell on a clean face, where a film that grows is crowded and rough. Energies are electronic, with no zero-point energy unless they say so. Against 9 binding energies of H, O and small molecules on Ru, Rh and Ir, derived from measurements, the mean absolute error was 0.33 eV (29% of the mean size) in rev-vdW-DF2, 0.49 (43%) in r²SCAN+rVV10, 0.33 (29%) in optB88-vdW and 0.29 (25%) in RPBE. In rev-vdW-DF2, all of them were too strong. RPBE's error is mostly that of NH₃ and two alkanes, which it binds too weakly or not at all. In rev-vdW-DF2, 7 differences between them of over 0.2 eV (0.61 on average) were 25% off, and 100% had the right sign. So rev-vdW-DF2 missed our pass mark (0.2 eV and 25%, with differences under 50% off and 85% right in sign). Trends between faces are barely tested. No measured case had a halogen, a precursor or a large ligand, or was on Mo or a compound. In all 26 whole reactions that were checked against tabulated enthalpies (of metal halides, carbonyls and RuO₄), all four methods put the way from the gaseous precursor to the film too far uphill, by a mean 1.6 to 1.9 eV a molecule (47% to 57% of the mean size). Their spread doesn't show this error, and how it's shared among the steps is unknown."], "members": [{"member": "HfN(100)", "note": "It has a ring that lies on the slab, and holds its Hf by only one carbon, so it's well on the way to splitting.", "rev-vdW-DF2": 8.27, "r²SCAN+rVV10": 8.96, "optB88-vdW": 7.68, "RPBE": 13.63}, {"member": "HfSi(210)", "note": "It has a ring that lies on the slab, and holds its Hf by only one carbon, so it's well on the way to splitting.", "rev-vdW-DF2": 9.63, "r²SCAN+rVV10": 11.07, "optB88-vdW": 9.31, "RPBE": 14.52}], "agreement": {"margin": 0.05, "all methods but RPBE": {"on_each_member's_sign": {"agree": 2, "disagree": 0}, "on_each_pair's_order": {"agree": 1, "disagree": 0}}, "all methods": {"on_each_member's_sign": {"agree": 2, "disagree": 0}, "on_each_pair's_order": {"agree": 1, "disagree": 0}}, "r²SCAN+rVV10 against rev-vdW-DF2": {"on_each_member's_sign": {"agree": 2, "disagree": 0}, "on_each_pair's_order": {"agree": 1, "disagree": 0}, "mean_difference": 1.07, "mean_absolute_difference_as_percent_of_the_mean_size": 11.9, "mean_absolute_difference_in_changes_between_members_as_percent_of_their_mean_size": 55.1}, "optB88-vdW against rev-vdW-DF2": {"on_each_member's_sign": {"agree": 2, "disagree": 0}, "on_each_pair's_order": {"agree": 1, "disagree": 0}, "mean_difference": -0.455, "mean_absolute_difference_as_percent_of_the_mean_size": 5.1, "mean_absolute_difference_in_changes_between_members_as_percent_of_their_mean_size": 19.9}, "RPBE against rev-vdW-DF2": {"on_each_member's_sign": {"agree": 2, "disagree": 0}, "on_each_pair's_order": {"agree": 1, "disagree": 0}, "mean_difference": 5.12, "mean_absolute_difference_as_percent_of_the_mean_size": 57.3, "mean_absolute_difference_in_changes_between_members_as_percent_of_their_mean_size": 34.6}}}]}